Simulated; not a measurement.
{"formula": "PbV2O6", "space_group": "C2/m", "property": "effective masses", "method": {"name": "r²SCAN+rVV10 without spin–orbit coupling or phonons, as the bare bands' conductivity masses, averaged over each edge's carriers at 300 K", "program": "The DFT code and BoltzTraP2 26.3.1"}, "notes": ["The layers lie in the ab plane.", "By the lengths of its bonds it only just counts as layered, so the mass within its layers needn't be that of separate sheets.", "A carrier's mass is the harmonic mean over directions.", "The distance to the next band is the least at one k-point, among the states within 0.1 eV of the edge.", "Spin–orbit coupling on its heavy atoms can change the masses markedly.", "Values are capped at 50 mₑ. A heavier mass is only rough, and the interpolation's noise can make it far too light.", "Coordinates of k are in the reciprocal axes of the conventional cell.", "The remaining notes are on the crystal's structure and ground state.", "In our tests on thirteen oxides of pentavalent V, the gap in r²SCAN was from 13% narrower than the measured one to 30% wider, and more often wider."], "caution": "Some of these results are doubtful; see the notes after them.", "values": {"electron_mass_mₑ": 9.0, "electron_masses_by_direction_mₑ": {"along b": 4.0, "at 2° from the normal to the bc plane": 20, "at 2° from c": 30}, "electron_mass_within_layers_mₑ": 6.7, "electron_density_of_states_mass_mₑ": 15, "effective_density_of_conduction_states_at_300_K_per_cm3": 1.5e+21, "conduction_bottom_at": "zone-boundary point k = (0.5, 0.5, −0.5)", "distance_to_the_next_conduction_band_eV": 0.0, "hole_mass_mₑ": 4.3, "hole_masses_by_direction_mₑ": {"along b": 2.1, "at 26° from the normal to the ab plane": 4.5, "at 26° from a": "over 50"}, "hole_mass_within_layers_mₑ": 3.9, "hole_density_of_states_mass_mₑ": 8.8, "effective_density_of_valence_states_at_300_K_per_cm3": 6.5e+20, "valence_top_at": "near k = (0.9, 0.44, 0.09)", "distance_to_the_next_valence_band_eV": 0.03}, "structure": {"cell": {"a": 15.473, "b": 3.656, "c": 9.349, "beta": 111.14}, "sites": [["Pb", "4i", 0.1243, 0, 0.2201], ["V", "4i", 0.1645, 0, 0.6324], ["V", "4i", 0.3951, 0, 0.1535], ["O", "4i", 0.0934, 0, 0.4548], ["O", "4i", 0.11, 0, 0.7928], ["O", "4i", 0.2735, 0, 0.6346], ["O", "4i", 0.3332, 0, 0.3058], ["O", "4i", 0.3325, 0, 0.9712], ["O", "4i", 0.4933, 0, 0.83]], "relaxed_in": "r²SCAN+rVV10", "starting_structure": "a calculated one from the Materials Project"}, "ground_state": {"method": "r²SCAN+rVV10", "program": "dft", "energy_above_hull_meV_per_atom": 12, "magnetic_order": "none"}, "notes_on_the_results": {"notes": ["The conduction band comes within 0.02 eV of its bottom at a point near k = (0.9, 0.44, 0.09) too.", "Holes, whose edge lies at a point near k = (0.9, 0.44, 0.09): 2.14 mₑ along b, 4.50 at 26° from the normal to the ab plane and 100 at 26° from a, with a harmonic mean of 4.29. Within the layers the mass runs from 2.14 mₑ along b to 19.8 along a, with a harmonic mean of 3.87. Their density-of-states mass, with all bands and valleys, is 8.78 mₑ. At the edge's own wavevector, the next band lies 0.30 eV lower. Among the states within 0.1 eV of the edge, that vertical distance falls to about 0.03 eV.", "HSE06 puts a band edge in another valley, so the masses may differ from these.", "The remaining notes are on the crystal's structure and ground state.", "The crystal lies 12 meV per atom above another structure of this formula, one built by analogy with a form of PbNb₂O₆, in space group R-3."], "on_the_method": {"known_error": "We have no test on bands as narrow as its electrons' and holes', whose masses depend strongly on the functional, and whose real carriers often hop as small polarons."}}, "run_times": {"this_property": ["r²SCAN+rVV10 single point with band energies, 5 runs (18 atoms, 60 k-points): from 10 s (bands at 64 k-points) to 38 s (bands at 290 k-points) on 16 vCPUs, summing to 2.2 min.", "r²SCAN+rVV10 single point with band energies (18 atoms, 60 k-points, bands at 2 k-points): 19 s on 4 vCPUs (AMD EPYC).", "BoltzTraP2, band interpolation and Boltzmann transport (18 atoms, 6 bands, 586 irreducible k-points): 6 s on 4 vCPUs (AMD EPYC).", "Together these used 37 vCPU-minutes."]}}